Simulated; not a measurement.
{"material": "amorphous SiO₂/largely crystalline HfO₂ with an oxide layer of Ba, at 3.6×10¹⁴ cations/cm²", "family": "thinner and thicker dipole layers between amorphous silica and largely crystalline hafnia", "design": {"dopant": "Ba", "codopant": null, "share": 50, "cations": 4}, "added_cations_1e14_per_cm2": {"Ba": 3.63}, "method": "Learned potentials made this structure. NEP89 quenched the two films, and PET-MAD relaxed them, and then, with every mass set to 25 u, melted the middle of the stack at 5000 K, held it at 3200 K for 4.5 ps, cooled it to 1400 K in 9 ps and then to 100 K, and relaxed it. r²SCAN at 500 eV (PAW, Γ point, dipole correction) then relaxed it for up to 12 steps, towards 0.12 eV/Å. Atoms tagged 0 stayed where the potentials put them, and those tagged 2 moved as one body. The undoped stacks' and crystalline oxides' values were calculated beforehand in the DFT code, with the same PAW files. A threshold shift is the vacuum step of a blank, which is the same stack with a layer of HfO₂, less this stack's. The blank's layer has as many cations as this one. What HSE06 adds to the blank is taken from a blank with eight. No cell was tested for whether bonds still join the silica to the hafnia.", "check_against_measurements": "At this dose the method failed its check. With La, Al and Y, mean shifts from the blank were 0.165 V off, where predicting no shift gives 0.166, though the three came out in the measured order. From the stack with no layer, which wasn't the check's zero, they were 0.05 V off. The measured values were interpolated or scaled from other doses, and the other elements and quantities are unchecked at this one. No measured shift was compared for Ba.", "limits": "There is no silicon channel, gate metal or fixed charge, and the layer was put at the interface by hand. The potentials have no explicit long-range electrostatics. PET-MAD's energies favour large dipoles more than r²SCAN's do, so it probably exaggerates differences between layers. The slab's free faces can set its gap. The melt's height is fixed by an assumed volume for each oxide, which the added thickness mostly repeats.", "note": "This is one small glass. Its step scatters from glass to glass by 0.6 to 1.2 V, depending on the layer, so only the mean of many is a prediction. A state's shares are as the DFT code divides it among the atoms, and another division would give other shares.", "zero_of_the_shifts": "The blank only adds HfO₂ to HfO₂, which should shift nothing, yet its vacuum step lies 0.21 ± 0.05 V from that of the stack with no layer, for an unknown cause. So the zero of these shifts is unsure by about that much, and those from the blank were mostly more negative than the measured ones.", "threshold_shift_of_all_cells_V": {"mean": -0.871, "standard_error": 0.087, "cells": 127, "mean_from_the_stack_with_no_layer": -0.658}, "r2SCAN": {"vacuum_step_hafnia_less_silica_eV": -1.052, "slab_gap_eV": 3.96, "highest_filled_state_shares": {"O": 0.9, "Si": 0.04, "Hf": 0.0, "Ba": 0.05}, "lowest_empty_state_shares": {"O": 0.39, "Si": 0.0, "Hf": 0.61, "Ba": 0.0}, "threshold_shift_V": 0.291, "largest_force_left_eV_per_angstrom": 0.274, "dopants": {"Ba": {"effective_coordination_number": 5.72, "oxygen_bond_angstrom": 2.713, "share_of_its_oxygens_on_Si": 0.78, "share_of_its_oxygens_on_Hf": 0.44}}, "Si_O_Si_bridges": 42, "oxygens_on_one_Si": 12, "O_O_bonds": 0}, "structure_from_the_learned_potentials": {"cell_angstrom": [10.5, 10.5, 28.0], "elements": "O Si O O O Si Si Si Si O O Si O O Si O O Si O O O Si O O O O O Si Si Si O O O O O Si O Si O Si O O O Si Si O O O Si Si O O Si O Si O O O O O O Si O O Si O O O O O O Si Hf O O Hf O Hf O Hf O O Hf O Hf O O O O O Hf Hf Hf O O Hf O O O Hf O Hf O Hf O O O O Hf Hf Hf Hf O Hf O O O Hf O O O O O Hf O Hf O O O O Hf O O O O Hf O O O O O Hf O O Ba Ba O O O Ba O Ba", "tags": "00010110100001111010110111100011010001011100000110011110100001100101011122221121112222111111222122112222111122111222211221212211111221112122221111111111", "positions_angstrom": [[9.705, 2.914, 5.242], [5.353, 4.503, 6.652], [2.316, 9.972, 5.766], [6.269, 3.429, 10.356], [0.91, 6.389, 7.582], [8.105, 6.474, 12.074], [6.051, 8.052, 13.474], [0.956, 6.766, 5.983], [2.474, 8.566, 10.796], [6.154, 0.969, 7.848], [7.594, 1.298, 5.68], [10.492, 2.656, 8.392], [0.578, 3.699, 7.296], [6.478, 8.672, 9.615], [4.839, 3.475, 9.527], [1.727, 7.355, 9.971], [2.286, 9.942, 9.943], [9.18, 1.547, 6.018], [5.178, 0.111, 10.323], [6.654, 5.392, 6.273], [6.073, 6.301, 18.828], [4.108, 7.034, 15.686], [1.204, 1.643, 8.77], [1.525, 2.664, 11.225], [4.691, 7.644, 14.234], [7.131, 8.58, 14.506], [8.149, 4.948, 11.416], [7.882, 5.614, 7.279], [3.874, 9.891, 6.303], [2.011, 6.292, 8.768], [8.975, 6.804, 13.369], [6.44, 6.108, 9.94], [5.508, 2.968, 6.136], [2.111, 4.881, 12.381], [10.183, 0.298, 5.669], [0.75, 9.684, 6.232], [4.953, 0.424, 5.6], [7.382, 7.359, 9.483], [9.308, 1.839, 7.617], [2.235, 4.125, 10.979], [10.44, 0.456, 10.449], [3.871, 3.987, 10.735], [0.666, 5.363, 5.16], [6.073, 1.426, 6.282], [3.725, 6.947, 6.465], [9.153, 5.271, 6.434], [5.13, 4.514, 8.274], [1.859, 4.85, 9.536], [5.187, 2.259, 15.384], [10.303, 4.247, 5.975], [4.221, 5.457, 6.008], [9.876, 3.015, 9.869], [1.019, 0.105, 9.228], [6.546, 6.7, 12.654], [7.246, 4.677, 10.064], [3.804, 10.355, 7.867], [5.076, 3.034, 16.905], [2.442, 7.147, 5.529], [4.506, 8.368, 6.228], [0.769, 9.697, 7.865], [0.193, 8.203, 5.766], [5.405, 9.085, 10.774], [4.093, 8.189, 10.711], [7.91, 7.113, 7.929], [4.909, 0.551, 8.817], [2.009, 8.744, 12.271], [7.689, 4.542, 8.5], [4.282, 2.065, 9.057], [3.37, 6.848, 8.062], [4.392, 0.435, 17.52], [8.447, 7.422, 10.748], [10.49, 2.012, 11.084], [0.943, 6.521, 22.402], [0.935, 2.519, 20.834], [0.943, 5.044, 21.018], [4.441, 1.267, 22.414], [9.716, 3.681, 19.186], [2.586, 10.124, 17.618], [2.693, 5.37, 22.834], [0.999, 2.423, 18.619], [3.719, 2.394, 14.724], [4.093, 8.246, 16.851], [6.19, 3.93, 21.308], [6.193, 0.119, 22.84], [0.939, 1.264, 22.413], [7.939, 10.298, 21.019], [7.876, 8.745, 17.124], [2.78, 3.514, 19.129], [2.792, 8.886, 19.222], [2.709, 6.36, 18.657], [8.137, 2.202, 18.696], [4.392, 2.198, 18.751], [7.941, 6.52, 22.404], [4.438, 7.768, 20.826], [0.941, 10.299, 21.012], [8.675, 7.56, 15.419], [2.69, 2.561, 22.788], [7.936, 2.52, 20.828], [1.047, 8.712, 17.335], [9.827, 10.055, 17.366], [6.194, 7.81, 22.782], [7.94, 1.269, 22.412], [4.442, 10.295, 21.025], [2.691, 3.929, 21.312], [9.855, 1.134, 18.856], [5.183, 5.924, 16.209], [2.787, 6.286, 15.301], [9.748, 9.175, 15.453], [6.191, 9.182, 21.31], [9.69, 9.185, 21.298], [6.366, 10.324, 17.35], [9.634, 4.883, 17.298], [2.551, 1.069, 18.995], [4.442, 6.515, 22.409], [2.685, 7.813, 22.779], [9.683, 2.565, 22.79], [7.937, 7.77, 20.819], [1.046, 7.405, 18.8], [0.597, 3.547, 16.955], [9.692, 5.375, 22.832], [4.44, 5.044, 21.019], [6.259, 3.06, 14.468], [9.691, 7.816, 22.769], [4.372, 7.419, 18.776], [4.438, 2.516, 20.829], [2.69, 9.181, 21.304], [10.071, 6.107, 15.779], [7.989, 3.627, 17.202], [9.807, 6.37, 18.679], [6.139, 8.874, 19.04], [7.858, 7.504, 18.701], [9.692, 0.121, 22.83], [6.191, 5.369, 22.832], [9.584, 8.907, 19.118], [5.953, 9.197, 12.305], [6.274, 4.758, 17.436], [2.686, 0.118, 22.833], [7.83, 6.186, 17.007], [7.94, 5.048, 21.017], [0.943, 7.77, 20.815], [6.188, 2.561, 22.783], [9.689, 3.932, 21.313], [6.082, 3.679, 19.176], [1.037, 0.78, 16.936], [7.772, 0.931, 13.735], [1.318, 2.782, 14.505], [5.866, 0.758, 15.556], [9.809, 2.018, 12.522], [6.363, 1.158, 18.857], [1.122, 6.997, 13.623], [8.158, 0.8, 17.055], [4.668, 4.725, 13.321]]}, "structure_after_r2SCAN": {"cell_angstrom": [10.5, 10.5, 28.0], "elements": "O Si O O O Si Si Si Si O O Si O O Si O O Si O O O Si O O O O O Si Si Si O O O O O Si O Si O Si O O O Si Si O O O Si Si O O Si O Si O O O O O O Si O O Si O O O O O O Si Hf O O Hf O Hf O Hf O O Hf O Hf O O O O O Hf Hf Hf O O Hf O O O Hf O Hf O Hf O O O O Hf Hf Hf Hf O Hf O O O Hf O O O O O Hf O Hf O O O O Hf O O O O Hf O O O O O Hf O O Ba Ba O O O Ba O Ba", "tags": "00010110100001111010110111100011010001011100000110011110100001100101011122221121112222111111222122112222111122111222211221212211111221112122221111111111", "positions_angstrom": [[9.705, 2.914, 5.242], [5.353, 4.503, 6.652], [2.316, 9.972, 5.766], [6.252, 3.416, 10.347], [0.91, 6.389, 7.582], [8.346, 6.326, 11.926], [6.172, 7.793, 13.424], [0.956, 6.766, 5.983], [2.523, 8.556, 10.776], [6.154, 0.969, 7.848], [7.594, 1.298, 5.68], [10.492, 2.656, 8.392], [0.578, 3.699, 7.296], [6.573, 8.66, 9.666], [4.83, 3.465, 9.494], [1.748, 7.343, 9.978], [2.313, 9.927, 9.915], [9.18, 1.547, 6.018], [5.202, 0.073, 10.317], [6.654, 5.392, 6.273], [6.336, 5.439, 18.335], [4.389, 6.305, 15.334], [1.204, 1.643, 8.77], [1.607, 2.683, 11.165], [4.753, 7.196, 13.948], [7.138, 8.152, 14.66], [8.267, 4.807, 11.298], [7.882, 5.614, 7.279], [3.874, 9.891, 6.303], [2.011, 6.292, 8.768], [9.322, 6.555, 13.148], [6.481, 6.093, 9.972], [5.508, 2.968, 6.136], [2.113, 4.969, 12.264], [10.183, 0.298, 5.669], [0.75, 9.684, 6.232], [4.953, 0.424, 5.6], [7.435, 7.336, 9.486], [9.308, 1.839, 7.617], [2.251, 4.171, 10.912], [10.483, 0.455, 10.464], [3.879, 4.015, 10.671], [0.666, 5.363, 5.16], [6.073, 1.426, 6.282], [3.725, 6.947, 6.465], [9.153, 5.271, 6.434], [5.13, 4.514, 8.274], [1.858, 4.83, 9.458], [5.474, 1.789, 15.064], [10.303, 4.247, 5.975], [4.221, 5.457, 6.008], [9.904, 3.01, 9.872], [1.041, 0.1, 9.227], [6.846, 6.532, 12.603], [7.254, 4.641, 10.034], [3.804, 10.355, 7.867], [5.115, 2.352, 16.613], [2.442, 7.147, 5.529], [4.506, 8.368, 6.228], [0.769, 9.697, 7.865], [0.193, 8.203, 5.766], [5.459, 9.05, 10.792], [4.137, 8.175, 10.657], [7.91, 7.113, 7.929], [4.909, 0.551, 8.817], [2.085, 8.77, 12.254], [7.689, 4.542, 8.5], [4.268, 2.051, 9.059], [3.37, 6.848, 8.062], [4.71, -0.382, 17.031], [8.609, 7.317, 10.638], [10.572, 2.028, 11.072], [1.288, 5.692, 22.002], [1.28, 1.69, 20.434], [1.288, 4.215, 20.618], [4.786, 0.438, 22.015], [10.035, 2.891, 18.793], [2.92, 9.315, 17.245], [3.038, 4.542, 22.434], [1.32, 1.618, 18.232], [4.204, 2.043, 14.127], [4.308, 7.458, 16.523], [6.536, 3.102, 20.908], [6.538, -0.71, 22.441], [1.284, 0.435, 22.014], [8.284, 9.469, 20.62], [8.298, 7.985, 16.911], [3.092, 2.687, 18.76], [3.088, 8.071, 18.834], [2.998, 5.552, 18.255], [8.398, 1.448, 18.305], [4.692, 1.349, 18.373], [8.287, 5.691, 22.005], [4.783, 6.939, 20.427], [1.286, 9.47, 20.613], [8.932, 6.888, 15.155], [3.035, 1.732, 22.389], [8.281, 1.692, 20.429], [1.381, 7.906, 16.87], [10.167, 9.297, 17.092], [6.539, 6.981, 22.382], [8.286, 0.44, 22.013], [4.787, 9.466, 20.626], [3.036, 3.1, 20.913], [10.11, 0.359, 18.507], [5.614, 5.308, 15.684], [3.15, 5.406, 14.929], [9.987, 8.527, 15.119], [6.536, 8.353, 20.91], [10.035, 8.356, 20.899], [6.686, 9.542, 16.812], [9.952, 4.129, 16.949], [2.917, 0.246, 18.636], [4.787, 5.686, 22.01], [3.03, 6.984, 22.38], [10.029, 1.736, 22.391], [8.282, 6.941, 20.42], [1.345, 6.631, 18.395], [0.941, 2.84, 16.614], [10.037, 4.546, 22.432], [4.786, 4.215, 20.619], [6.658, 2.872, 14.695], [10.037, 6.987, 22.37], [4.67, 6.58, 18.406], [4.783, 1.688, 20.429], [3.035, 8.352, 20.905], [10.394, 5.449, 15.452], [8.369, 2.828, 16.778], [10.099, 5.587, 18.34], [6.435, 8.027, 18.636], [8.087, 6.635, 18.35], [10.038, -0.708, 22.43], [6.536, 4.54, 22.433], [10.055, 8.113, 18.779], [6.049, 8.994, 12.316], [6.598, 3.904, 16.859], [3.032, -0.71, 22.433], [8.147, 5.401, 16.613], [8.286, 4.219, 20.617], [1.288, 6.941, 20.416], [6.533, 1.732, 22.384], [10.034, 3.104, 20.914], [6.538, 2.844, 18.716], [1.345, 0.007, 16.68], [8.523, 0.562, 13.978], [1.812, 3.107, 14.194], [6.197, 0.316, 15.159], [9.964, 2.064, 12.534], [6.668, 0.312, 18.366], [1.498, 7.029, 13.766], [8.494, 0.031, 16.6], [5.205, 4.271, 13.023]]}, "run_times": ["melt and quench of 2 cells with the learned potential PET-MAD, 64 runs (152 atoms): 2,449 to 5,325 s each on 4 vCPUs (AMD EPYC, Intel Xeon).", "r²SCAN relaxation, 127 runs (152 atoms): 85 to 1,193 s each on 16 vCPUs (AMD EPYC, Intel Xeon).", "HSE06 single point, 4 runs (152 atoms): 328 to 542 s each on 16 vCPUs (AMD EPYC)."]}